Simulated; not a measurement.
{"formula": "GdFeC2", "space_group": "Amm2", "property": "plasma frequency and Fermi velocity", "method": {"name": "r²SCAN", "program": "The DFT code and BoltzTraP2 26.3.1", "known_error": "In our tests on 28 metals, its plasma frequencies missed the measured ones by 13% in the median and were mostly too high, most of all in the magnets Fe and FeSn, at 1.7 and 2.6 times the measured."}, "notes": ["BoltzTraP2 interpolated the bands from 2882 irreducible k-points. The sums over the Fermi surface are at 300 K, without spin–orbit coupling, averaged over magnetic domains. The plasma frequency is Drude's, unscreened. All electrons are taken to have one mean free path λ, which isn't calculated. Correlations that make electrons heavier are left out.", "These are the figures of the magnetic order that is given, and can change much with that order.", "The remaining notes are on the crystal's structure and ground state.", "A real form can lie above another if it is made at high pressure or temperature. DFT can also misrank two forms, as r²SCAN puts rutile above anatase, and hcp Co above bcc.", "r²SCAN puts the magnetic metals Cr, Fe and Co too low in energy beside many of their compounds, so one that has been made can seem unstable, most of all where that element is among its competing phases.", "r²SCAN can give a metal moments that are too large, or that the real one lacks, and can choose the wrong order."], "caution": "Some of these results are doubtful; see the notes after them.", "structure": {"cell": {"a": 3.807, "b": 4.535, "c": 5.919}, "sites": [["Gd", "2a", 0, 0, 0], ["Fe", "2b", 0.5, 0, 0.4067], ["C", "4e", 0.5, 0.1553, 0.7169]], "relaxed_in": "r²SCAN", "starting_structure": "a calculated one from the Materials Project"}, "values": {"plasma_frequency_eV": 0.7, "rms_fermi_velocity_1e5_m_per_s": 1.68, "resistivity_times_mean_free_path_1e-16_ohm_m2": 184, "lowest_plasma_frequency_eV": 0.53, "highest_plasma_frequency_eV": 0.8, "resistivity_times_mean_free_path_along_best_axis_1e-16_ohm_m2": 141, "resistivity_times_mean_free_path_along_worst_axis_1e-16_ohm_m2": 271}, "ground_state": {"method": "r²SCAN", "program": "dft", "energy_above_hull_meV_per_atom": 19, "magnetic_order": "antiferromagnetic", "kind_of_order_is_decided_in_this_method": false}, "notes_on_the_results": {"notes": ["The plasma frequency is 0.80 eV along b, 0.75 along c and 0.53 along a, with a root mean square of 0.70. On their own k-mesh, these sums have 0.085 states per eV and atom at the Fermi level.", "The resistivity times λ is 141 × 10⁻¹⁶ Ω m² along b, 182 along c and 271 along a, with a harmonic mean of 184.", "In this method it has few carriers, whose number rests on a slight overlap of the bands, so these figures are only rough.", "The remaining notes are on the crystal's structure and ground state.", "Another structure of this formula, one from our own calculations in space group Cc, lies 14 meV per atom below the crystal.", "The magnetic order is undecided, since the lowest states are too close to rank with confidence.", "In its magnetic order, a distortion strains the crystal by up to 1.0% and shifts atoms by up to 0.02 Å, which is averaged out in the structure that is given."]}, "run_times": {"this_property": ["r²SCAN single point with band energies, 7 runs (8 atoms, 980 k-points, spin-polarised): from 40 s (bands at 320 k-points) to 62 s (bands at 960 k-points) on 16 vCPUs (AMD EPYC), summing to 6.5 min.", "BoltzTraP2, band interpolation and Boltzmann transport, 3 runs (8 atoms, 6 bands): from 5 s (388 irreducible k-points) to 38 s (2,882 irreducible k-points) on 4 vCPUs (AMD EPYC), summing to 52 s.", "Together these used 1.8 vCPU-hours."]}}